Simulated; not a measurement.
{"formula": "Ba2Pt4AuGe3", "space_group": "P-4m2", "property": "optical response and colour of a metal", "method": {"name": "r²SCAN", "program": "dft", "known_error": "In our tests on 21 metals, its reflectance near 633 nm missed the measured one by 4 percentage points in the median, but by 19 to 28 in copper, TiN and AuAl₂, and in an earlier test by 38 in VN."}, "notes": ["The spectrum is that of independent particles, without local fields or spin–orbit coupling. The free electrons' damping isn't calculated, but taken as 0.1 eV. The transitions between bands are smeared by 0.1 eV, and their lifetimes, which would smooth peaks and dips, are left out.", "A reflectance is a flat surface's at normal incidence, and the colour is that of its mirror reflection in daylight. They and ε are means over polarisations. The film is free-standing and has that mean ε, and the sunlight is AM1.5G. The sphere is far smaller than the wavelength, and a value for a range is a mean over photon energy. The dip is the lowest clear local minimum from 390 to 750 nm, and its place is only rough.", "The lowest plasmon is taken as the first energy at which ε₁ rises through zero with an ε₂ under 2, or under 5 if that zero is sharp. The strongest peak of energy loss can lie far higher. Over 8 eV ε₁ often grazes zero, so the plasmon can be many eV wide, and another zero could have counted. Its energy hasn't been tested against measurement."], "structure": {"cell": {"a": 4.583, "c": 10.156}, "sites": [["Ba", "2g", 0, 0.5, 0.254], ["Pt", "1a", 0, 0, 0], ["Pt", "1b", 0.5, 0.5, 0], ["Pt", "2g", 0, 0.5, 0.6414], ["Au", "1c", 0.5, 0.5, 0.5], ["Ge", "1d", 0, 0, 0.5], ["Ge", "2g", 0, 0.5, 0.8866]], "relaxed_in": "r²SCAN", "starting_structure": "a calculated one from the Alexandria database"}, "values": {"unscreened_plasma_energy_of_free_electrons_eV": 4.14, "least_unscreened_plasma_energy_over_polarisations_eV": 2.59, "polarisation_of_plasmon_and_onset": "across c", "lowest_plasmon_eV": 12.17, "interband_onset_eV": null, "reflectance_percent": {"450 nm": 41, "550 nm": 53, "633 nm": 47, "650 nm": 49}, "permittivity_at_633_nm": {"ε1": -0.81, "ε2": 12}, "dip_in_reflectance": {"wavelength_nm": 460, "reflectance_percent": 40}, "interband_ε2": {"0.5 eV": 64, "0.75 eV": 43, "1 eV": 28, "1.25 eV": 19, "1.5 eV": 18, "2 eV": 12, "3 eV": 9.9, "5 eV": 6.3}, "plasmonic_quality_−ε1/ε2_at_633_nm": 0.07, "colour_CIELAB": {"L*": 77, "a*": -7, "b*": 9, "C*": 11}, "sunlight_absorbed_by_an_opaque_piece_percent": 42, "daylight_through_a_10_nm_film_percent": 31, "width_of_hyperbolic_range_eV": 0.0, "absorption_of_a_small_sphere_in_water_um2_per_um3": {"400 to 700 nm": 22, "700 to 1350 nm": 7.2}, "mean_interband_ε2_from_800_to_2500_nm": 32}, "ground_state": {"method": "r²SCAN", "program": "dft", "energy_above_hull_meV_per_atom": 77, "magnetic_order": "none"}, "notes_on_the_results": {"notes": ["The free electrons' plasma energy is 4.14 eV (4.7 across c and 2.6 along c). The plasmon is given for light polarised across c, where the crystal conducts best. That polarisation's ε₁ first rises through zero at 1.89 eV, but with an ε₂ of 11 that is too damped to count as a plasmon. The lowest zero that is sharp, or has little loss, is the plasmon at 12.17 eV.", "For light polarised across c, the ε₂ of the transitions between bands is already over 1 at 0.3 eV, the lowest energy that is looked at, so no onset is given. A clear window, in which it stays under 1 just above the plasmon, is looked for only where the plasmon lies under 5 eV.", "At 633 nm, by axis, ε is 1.8 + 12i across c and −5.9 + 14i along c. Depending on the polarisation, it reflects 42% across c and 58% along c, a contrast of 16 points.", "The absorption of a small sphere of it in water has no strong, clear peak between 0.5 and 5 eV, but rises to 54 μm² per μm³ by 5 eV. The sphere's plasmon needs ε₁ near −3.5 and a small ε₂.", "From 7.57 eV to 8 eV, the highest that is looked at, ε₁ is negative for one polarisation and positive for another, and that is the widest of several such stretches. But to count as hyperbolic it has to be larger in size than ε₂ in both, and no such range is 0.05 eV wide. Within that stretch it comes nearest at 7.88 eV, where ε is −0.37 + 4.8i across c and 0.29 + 4.6i along c."]}, "run_times": {"this_property": ["r²SCAN single point with independent-particle optics (10 atoms, 294 k-points, 147-point k-mesh for the optics, 172 bands, k·p interpolation between the k-points): 3.8 min on 4 vCPUs (Intel Xeon)."]}}